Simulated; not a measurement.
{"formula": "Mg4AgGa", "space_group": "C2/m", "property": "plasma frequency and Fermi velocity", "method": {"name": "r²SCAN", "program": "The DFT code and BoltzTraP2 26.3.1", "known_error": "In our tests on 28 metals, its plasma frequencies missed the measured ones by 13% in the median and were mostly too high, most of all in the magnets Fe and FeSn, at 1.7 and 2.6 times the measured."}, "notes": ["BoltzTraP2 interpolated the bands from 3727 irreducible k-points. The sums over the Fermi surface are at 300 K, without spin–orbit coupling. The plasma frequency is Drude's, unscreened. All electrons are taken to have one mean free path λ, which isn't calculated. Correlations that make electrons heavier are left out."], "values": {"plasma_frequency_eV": 7.35, "rms_fermi_velocity_1e5_m_per_s": 11.4, "resistivity_times_mean_free_path_1e-16_ohm_m2": 10.9, "lowest_plasma_frequency_eV": 7.2, "highest_plasma_frequency_eV": 7.58, "resistivity_times_mean_free_path_along_best_axis_1e-16_ohm_m2": 10.3, "resistivity_times_mean_free_path_along_worst_axis_1e-16_ohm_m2": 11.6}, "structure": {"cell": {"a": 11.788, "b": 3.24, "c": 6.461, "beta": 105.86}, "sites": [["Mg", "4i", 0.3477, 0, 0.6754], ["Mg", "4i", 0.3488, 0, 0.1732], ["Ag", "2a", 0, 0, 0], ["Ga", "2c", 0, 0, 0.5]], "relaxed_in": "r²SCAN", "starting_structure": "a calculated one from the Alexandria database"}, "ground_state": {"method": "r²SCAN", "program": "dft", "energy_above_hull_meV_per_atom": 50, "magnetic_order": "none"}, "notes_on_the_results": {"notes": ["The plasma frequency is 7.58 eV at 11° from a, 7.28 along b and 7.20 at 11° from the normal to the ab plane, with a root mean square of 7.35. On their own k-mesh, these sums have 0.31 states per eV and atom at the Fermi level.", "The resistivity times λ is 10.3 × 10⁻¹⁶ Ω m² along a, 10.9 along b and 11.6 normal to the ab plane, with a harmonic mean of 10.9."]}, "run_times": {"this_property": ["r²SCAN single point with band energies, 8 runs (6 atoms, 432 k-points): from 7 s (bands at 481 k-points) to 19 s (bands at 1,863 k-points) on 16 vCPUs (AMD EPYC), summing to 85 s.", "BoltzTraP2, band interpolation and Boltzmann transport, 3 runs (6 atoms, 4 bands): from 11 s (205 irreducible k-points) to 14 s (1,429 irreducible k-points) on 4 vCPUs (AMD EPYC), summing to 36 s.", "BoltzTraP2, band interpolation and Boltzmann transport (6 atoms, 4 bands, 3,727 irreducible k-points): 30 s on 32 vCPUs (AMD EPYC).", "Together these used 41 vCPU-minutes."]}}